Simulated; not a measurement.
{"formula": "K2MnS3", "space_group": "Cmcm", "property": "electric field gradients and quadrupole couplings", "method": {"name": "r²SCAN+rVV10", "program": "dft", "known_error": "These runs use the DFT code's usual PAW data, as the ground state did."}, "notes": ["The gradients are for atoms at rest. Vzz is the tensor's principal value of largest size. A coupling is the size of eQVzz/h, for the isotope's tabulated quadrupole moment Q (Stone, IAEA, INDC(NDS)-0833, 2021). A site's number counts its element's sites in the structure's order.", "The gradients are those of the magnetic state, whose order, uneven filling of the orbitals or slight distortion can give a site a gradient or an asymmetry that the structure's symmetry forbids. Where it makes a site's atoms differ, the largest is given. An NQR line leaves out the hyperfine field of that order, which would split it.", "The remaining notes are on the crystal's structure and ground state.", "r²SCAN+rVV10 can give a metal moments that are too large, or that the real one lacks, and can choose the wrong order."], "caution": "Some of these results are doubtful; see the notes after them.", "values": {"sites": {"K": {"Vzz_1e21_V_per_m2": 1.72, "asymmetry": 0.7, "isotope": "39K", "quadrupole_coupling_size_MHz": 2.51, "highest_NQR_line_MHz": 1.35}, "Mn": {"Vzz_1e21_V_per_m2": -1.81, "asymmetry": 0.08, "Vzz_axis": "along a", "isotope": "55Mn", "quadrupole_coupling_size_MHz": 14.4, "highest_NQR_line_MHz": 4.33}, "S1": {"Vzz_1e21_V_per_m2": 10.4, "asymmetry": 0.21, "isotope": "33S", "quadrupole_coupling_size_MHz": 17.5, "highest_NQR_line_MHz": 8.81}, "S2": {"Vzz_1e21_V_per_m2": 6.02, "asymmetry": 0.97, "isotope": "33S", "quadrupole_coupling_size_MHz": 10.1, "highest_NQR_line_MHz": 5.8}}}, "structure": {"cell": {"a": 11.463, "b": 8.345, "c": 6.186}, "sites": [["K", "8g", 0.1519, 0.162, 0.25], ["Mn", "4c", 0, 0.5742, 0.25], ["S", "4c", 0, 0.8391, 0.25], ["S", "8e", 0.363, 0, 0]], "relaxed_in": "r²SCAN+rVV10", "starting_structure": "a calculated one from the Alexandria database"}, "ground_state": {"method": "r²SCAN+rVV10", "program": "dft", "energy_above_hull_meV_per_atom": 53, "magnetic_order": "antiferromagnetic", "kind_of_order_is_decided_in_this_method": false}, "notes_on_the_results": {"notes": ["At Mn, a coarser mesh of k-points changes the gradient by 16%.", "By Löwdin's projections in the DFT code, Mn's d orbitals hold 5.46 electrons, and dxy + dx²−y² − (dxz + dyz)/2 − dz² is +0.04, with z along the axis of Vzz. These counts move charge from anions to cations, so they compare only between sites with like neighbours, and to about 0.03 electron. A positive imbalance makes Vzz more positive, but uneven p orbitals, which aren't counted, often outweigh it.", "At K, S1 and S2, a coarser mesh of k-points may change the gradient by up to a quarter, or by 0.04 × 10²¹ V/m² where it is small.", "Where the asymmetry is near 1, Vzz's sign and axis say little.", "The remaining notes are on the crystal's structure and ground state.", "The crystal's relaxation began in space group C2/c with 12 atoms in the primitive cell, and ended within 0.03 Å of the higher symmetry of space group Cmcm.", "The magnetic order is undecided, since the lowest states are too close to rank with confidence.", "The ground state's bands, in r²SCAN+rVV10, touch or overlap only slightly, and that functional can close a real gap."]}, "run_times": {"this_property": ["r²SCAN+rVV10 single point with electric field gradients (24 atoms, 336 k-points, spin-polarised): 62 s on 16 vCPUs (Intel Xeon).", "r²SCAN+rVV10 single point with electric field gradients on a coarser k-mesh as a check (24 atoms, 144 k-points, spin-polarised): 96 s on 16 vCPUs (Intel Xeon).", "r²SCAN+rVV10 single point (24 atoms, 60 k-points, spin-polarised): 31 s on 16 vCPUs (AMD EPYC).", "Together these used 50 vCPU-minutes."]}}